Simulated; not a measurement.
{"formula": "As2Se2S", "space_group": "R3m", "property": "dielectric response", "method": {"name": "r²SCAN perturbation theory for the field, and r²SCAN+rVV10 finite displacements for the vibrations, at 0 K", "program": "dft", "known_error": "In our tests against measurements, in r²SCAN, electronic permittivities of main-group and closed-shell compounds were typically 4% too high (65 crystals)."}, "notes": ["In our tests on crystals that have gaps under 1.5 eV and no Pb or Bi, the electronic permittivity was up to 40% off.", "The indices and the reflectance, at normal incidence, hold well below the gap and above the vibrations, and the polarisability is by Clausius and Mossotti's relation. A single permittivity is a mean over directions, and the single index and the reflectance follow from the mean electronic permittivity. The principal indices are listed lowest first, and the birefringence is their spread.", "Tensors have x along a and y in the plane of a and b, and a Born tensor is that of the atom at its site's listed position, with a row for each direction of the field. An element's sites are numbered in the structure's order.", "The listed frequencies are harmonic, at Γ and transverse, with each degenerate set given once, and a negative one is imaginary. Stability away from Γ wasn't calculated."], "caution": "Some of these results are doubtful; see the notes after them.", "structure": {"cell": {"a": 3.719, "c": 27.732}, "sites": [["As", "3a", 0, 0, 0], ["As", "3a", 0, 0, 0.2053], ["Se", "3a", 0, 0, 0.3865], ["Se", "3a", 0, 0, 0.602], ["S", "3a", 0, 0, 0.8248]], "relaxed_in": "r²SCAN+rVV10", "starting_structure": "a calculated one from the Open Quantum Materials Database"}, "values": {"static_permittivity": null, "electronic_permittivity": 24.6, "ionic_permittivity": null, "refractive_index": 4.96, "principal_refractive_indices": [3.592, 5.515, 5.515], "birefringence": 1.923, "reflectance_below_the_gap": 0.441, "electronic_polarisability_Å3_per_formula_unit": 23.5, "static_permittivity_tensor": null, "electronic_permittivity_tensor": [[30.4, 0, 0], [0, 30.4, 0], [0, 0, 12.9]], "born_charges_e": [{"site": "As1", "mean": 5.75, "tensor": [[7.58, 0, 0], [0, 7.58, 0], [0, 0, 2.08]]}, {"site": "As2", "mean": 6.72, "tensor": [[9.05, 0, 0], [0, 9.05, 0], [0, 0, 2.06]]}, {"site": "Se1", "mean": -3.31, "tensor": [[-4.8, 0, 0], [0, -4.8, 0], [0, 0, -0.33]]}, {"site": "Se2", "mean": -4.45, "tensor": [[-5.29, 0, 0], [0, -5.29, 0], [0, 0, -2.76]]}, {"site": "S", "mean": -4.7, "tensor": [[-6.53, 0, 0], [0, -6.53, 0], [0, 0, -1.05]]}], "infrared_active_frequencies_cm-1": [-63, 70, 114, 152, 175, 184, 247, 298], "permittivity_that_each_adds": null, "other_optical_frequencies_cm-1": [], "highest_polar_longitudinal_frequency_cm-1": 300}, "measured": ["Measured on As40S20Se40 (amorphous): refractive index 2.7 (at 1550 nm)."], "ground_state": {"method": "r²SCAN+rVV10", "program": "dft", "energy_above_hull_meV_per_atom": 79, "magnetic_order": "none"}, "notes_on_the_results": {"notes": ["The least direct gap is only 0.86 eV in r²SCAN+rVV10, whose gaps are usually too narrow, so the electronic permittivity and the figures that grow with it may be too large. In our tests r²SCAN's ε∞ was 7% above measurement in GaAs, but 29% in Cu₂O, whose band edge has d states.", "The static permittivity is too unsure to count as a result. A vibration at Γ is imaginary, at 63i cm⁻¹, so in r²SCAN+rVV10 the crystal would distort, unless zero-point motion or heat holds it. The ions' response holds only at a minimum. Moving the atoms along the vibration at 63i cm⁻¹ would lower the space group to Cm, or further, depending on how its components are combined. From the electrons and the real vibrations alone, the static permittivity would be 47.2 in the plane of a and b and 15.5 along c, with a mean of 36.7. That leaves out a polar vibration that came out imaginary or at zero, so a real crystal's value may be far higher for a field along that vibration's dipole.", "The lowest optical vibration's kinetic energy is 57% As, 28% Se and 15% S, and the highest one's 60% S and 36% As.", "By site, the lowest vibration's kinetic energy is 44% As2, 16% Se2, 15% S, 13% As1 and 12% Se1.", "The remaining notes are on the crystal's structure and ground state.", "Another structure of this formula, one from our own calculations in space group P1, lies 77 meV per atom below the crystal.", "At its size, the gap in r²SCAN+rVV10 is typically 20 to 40% too narrow, by our tests, and can be under half the real one."]}, "run_times": {"this_property": ["r²SCAN+rVV10 finite-difference Γ-point phonons with their ground state (5 atoms, 338 k-points): 25 s on 16 vCPUs (AMD EPYC).", "r²SCAN DFPT permittivity and Born charges with their ground state (5 atoms, 338 k-points, 1,728-point k-mesh for the density and further k-points of its own for the field's response): 39 s on 16 vCPUs (AMD EPYC).", "Together these used 17 vCPU-minutes."]}}